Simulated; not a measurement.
{"formula": "Pr2MgNi2", "space_group": "P4/mbm", "property": "relaxed structure and formation energy", "method": {"name": "r²SCAN", "program": "our DFT code", "known_error": "On compounds of trivalent lanthanides with 4f in the core in our tests, it missed measured volumes by 1.5% and five formation enthalpies by 0.1 eV per atom on average. Its competing phases and elements may have used one too. Put on one zero, their energies agreed within 0.13 meV per atom in nine of ten, but about one magnetic run in fifty ended in another state."}, "notes": ["A learned potential took the relaxation's first steps, and DFT finished it. No distortion of lower symmetry was looked for, except any that an order of spins or orbitals brings, so the crystal may be unstable against one.", "The hull is built from a list of measured and predicted phases of these elements, in the same method. Most of those were relaxed by a learned potential and then loosely by DFT, which in a few left the potential's cell as it was.", "The states at the Fermi level are averaged over about 0.1 eV.", "The formation energy is relative to double hcp Pr, hcp Mg and ferromagnetic fcc Ni.", "Our list of phases has no other structure of this formula, so none was compared.", "Pr is calculated as trivalent, with its 4f electrons held in the core, so their moment and levels are left out. Its PAW file is pslibrary's, regenerated with an added f projector that was set by agreement with VASP.", "Holding 4f in the core leaves false steps in formation energy from one lanthanide to the next. The energy above the hull mostly cancels these steps. A frozen 4f shell overstates the lanthanides' contraction. In our r²SCAN tests against measured cells, insulators' volumes were typically 2% too large with Pr or Nd and 1 to 2% too small with Dy to Tm, against 0.5% too large with Y, La or Lu."], "structure": {"cell": {"a": 7.547, "c": 3.893}, "sites": [["Pr", "4g", 0.1764, 0.6764, 0], ["Mg", "2b", 0, 0, 0.5], ["Ni", "4h", 0.3845, 0.8845, 0.5]], "relaxed_in": "r²SCAN", "before_relaxation": {"source": "a calculated one from the Materials Project", "space_group": "P4/mbm", "cell": {"a": 7.532, "c": 3.895}, "sites": [["Pr", "4g", 0.1753, 0.6753, 0], ["Mg", "2b", 0, 0, 0.5], ["Ni", "4h", 0.3834, 0.8834, 0.5]]}}, "values": {"formation_energy_eV_per_atom": -0.226, "energy_above_hull_meV_per_atom": 0, "band_gap_eV": 0.0, "states_at_fermi_level_per_eV_per_atom": 0.66, "unenhanced_sommerfeld_coefficient_mJ_per_K2_per_mol_of_atoms": 1.57, "density_g_per_cm3": 6.34, "volume_Å3_per_atom": 22.17, "magnetic_order_without_4f_moments": "none", "dimensions_of_bonding": 3, "is_polar": false, "nearest_neighbours_Å": {"Ni–Ni": 2.46, "Pr–Ni": 2.95, "Mg–Ni": 3.03}, "neighbours": {"Pr": "6 Ni (2 at 2.95 and 4 at 2.98 Å), 4 Mg at 3.39 Å and 7 Pr (1 at 3.76, 2 at 3.89 and 4 at 3.93 Å)", "Mg": "4 Ni at 3.03 Å and 8 Pr at 3.39 Å", "Ni": "1 Ni at 2.46 Å, 6 Pr (2 at 2.95 and 4 at 2.98 Å) and 2 Mg at 3.03 Å"}, "shortest_distances_of_other_pairs_Å": {"Mg–Mg": 3.89}, "lowest_mixture_of_other_formulas": [{"formula": "PrNi", "space_group": "Cmcm", "share_of_atoms": 0.6, "formation_energy_eV_per_atom": -0.232, "structure_is_from": "the Materials Project"}, {"formula": "PrMg2Ni", "space_group": "Cmcm", "share_of_atoms": 0.4, "formation_energy_eV_per_atom": -0.192, "structure_is_by_analogy": true}], "energy_above_that_mixture_meV_per_atom": -10}, "notes_on_the_results": {"notes": ["The relaxed crystal is itself among the listed phases, one from the Materials Project, and the Materials Project or the COD lists a sample in its space group.", "No lower state came from starting with parallel or opposed spins."]}, "run_times": {"relaxation_and_ground_state": ["The learned potential PET-OMat, first guess at the structure, which DFT may not use (10 atoms): 8 s on 4 vCPUs (Intel Xeon).", "Our DFT code, r²SCAN single point, 9 runs (10 atoms): from 11 s (160 k-points, light settings) to 34 s (160 k-points, spin-polarised, light settings) on 4 vCPUs (AMD EPYC), summing to 2.7 min.", "Our DFT code, r²SCAN single point, 3 runs (20 atoms, 96 k-points, spin-polarised, light settings): 11 to 21 s each on 16 vCPUs (AMD EPYC), summing to 47 s.", "Our DFT code, r²SCAN relaxation (10 atoms, 180 k-points, 6 steps): 11 s on 16 vCPUs (AMD EPYC).", "Our DFT code, r²SCAN single point with band energies (10 atoms, 192 k-points, bands at 106 k-points): 9 s on 16 vCPUs (AMD EPYC).", "Together these used 29 vCPU-minutes."]}}